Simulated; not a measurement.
{"formula": "TlCdVF6", "space_group": "Imma", "property": "magnetic ground state among collinear orders", "method": {"name": "r²SCAN+U (U = 1 eV on V)", "program": "dft", "known_error": "On oxides and halides with a U in our tests, it told rightly whether a magnet has a net moment or is an antiferromagnet in 158 of 184, missed measured ordered moments by 0.3 μB on average, and gave an order to 10 of 11 that really have none. Its competing phases and elements may have used any of our builds. Put on one zero, their energies agreed within 0.13 meV per atom in nine of ten, but about one magnetic run in fifty ended in another state."}, "notes": ["The moments are spins alone, and a site's is that within a sphere whose radius is about 0.4 of its atom's shortest bond.", "The values with spin–orbit coupling rest on a further run, with no atom moved and the spins started along c. All the others leave it out.", "In our tests on five chlorides and bromides, the gap in r²SCAN with a U was up to 1.5 eV too narrow. We have tested no fluoride, whose gap may be several eV too narrow."], "caution": "Some of these results are doubtful; see the notes after them.", "values": {"magnetic_order": "antiferromagnetic", "kind_of_order_is_decided_in_this_method": false, "net_moment_μB_per_formula_unit": 0.0, "site_moments_μB": {"V": [1.52, -1.52]}, "with_spin_orbit": {"sizes_of_spin_moments_μB": {"V": 1.51}}, "without_it_on_the_same_k_points": {"sizes_of_spin_moments_μB": {"V": 1.52}}, "list_of_orders": [{"order": "the ground state's order (spins opposed in none of the V–V pairs at 3.71 Å and all at 6.27 Å)", "energy_meV_per_magnetic_atom": -0.5}, {"order": "spins opposed in none of the V–V pairs at 3.71 Å and half at 6.27 Å", "energy_meV_per_magnetic_atom": -0.2}, {"order": "spins opposed in half of the V–V pairs at 3.71 Å and half at 6.27 Å", "energy_meV_per_magnetic_atom": 0.0}, {"order": "parallel spins", "energy_meV_per_magnetic_atom": 0}, {"order": "spins opposed in all of the V–V pairs at 3.71 Å and all at 6.27 Å", "energy_meV_per_magnetic_atom": 0.0}]}, "structure": {"cell": {"a": 7.371, "b": 7.426, "c": 10.153}, "sites": [["Tl", "4e", 0, 0.25, 0.6479], ["Cd", "4c", 0.25, 0.25, 0.25], ["V", "4a", 0, 0, 0], ["F", "4e", 0, 0.25, 0.3594], ["F", "4e", 0, 0.25, 1.0655], ["F", "16j", 0.1833, -0.0255, 0.1314]], "relaxed_in": "r²SCAN+U (U = 1 eV on V)", "starting_structure": "a calculated one from the Alexandria database"}, "ground_state": {"method": "r²SCAN+U", "program": "dft", "energy_above_hull_meV_per_atom": 32}, "notes_on_the_results": {"notes": ["By their coarse meshes of k-points, the list's energies can be several meV off.", "The lowest orders that were compared lie within 1 meV per magnetic atom of each other, so in this method the crystal would order only below about 10 K, if at all, unless other pairs of spins couple more strongly.", "The crystal's relaxation moved far from the starting structure.", "The magnetic order is undecided, since the lowest states are too close to rank with confidence. One of them has a net moment of 2.0 μB per formula unit, and the values are for another. Spins are parallel out to 3.71 Å, and opposed in all of the V–V pairs at 6.27 Å and in all at 7.29 Å. The spins form alternating (001) layers, 5.1 Å apart. The pairs that F bridges at over 140° are V–F–V at 3.71 Å (141°), all parallel.", "This is the lowest state found from 14 collinear starts. The list's distances and energies, per V, are from rougher runs with fewer k-points, on one structure close to the final one. With the two compared states relaxed and with the full k-points, this state lies 0.5 meV per V below parallel spins. The gap depends on the order: in r²SCAN+U and on the same k-points, another state, with a net moment of 2.0 μB per formula unit, has a gap that is 0.07 eV narrower. In the rougher runs, an opposed order at +0.4 meV per V has a gap in r²SCAN+U that is 0.22 eV wider than parallel spins'. The list leaves out further states, from +0.4 up.", "The electrons with a U may settle in several states, and this is the lowest that a search found in this cell."]}}